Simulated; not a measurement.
{"property": "formation energy and charge levels of a defect in a 2D semiconductor or insulator", "host": "monolayer ZrSe₂ (1T)", "formula": "ZrSe2", "defect": "an adatom of Mo", "symbol": "Mo_ad", "series": ["Adatoms on monolayer ZrSe₂, with what is put in changing", "Monolayers with Mo as an adatom, with the host changing"], "method": "Plane-wave PAW DFT in our DFT code, on a free-standing monolayer that repeats only in its plane, with no symmetry and no vibrations. r²SCAN+rVV10 made 115 rough relaxations in a cell of 36 sites at one k-point, from different sites, remade bonds, random moves and net spins, and from the lowest neutral shapes among 120 relaxations in a learned potential. The search had no starts from the learned potential PET-MAD. In 3,051 other cases its starts gave a neutral form over 0.1 eV (4% of a typical gap) below the other first starts' in 1.0%, and such a form of another defect in 2.4%. That test covered only neutral states. r²SCAN+rVV10 relaxed the lowest few at each charge in the main cell of 108 sites at Γ, and HSE06, which has no dispersion here, relaxed the lowest few of those, and each charge's shape at the next. r²SCAN+rVV10 also tried HSE06's lowest. rev-vdW-DF2 relaxed only r²SCAN+rVV10's lowest, or failing that HSE06's. Each of these three functionals has its own lattice, which is held. Forces were brought under 0.025 eV/Å. The charges from −2 to +2 were tried. The screened hybrid is a single point on HSE06's structure. It is r²SCAN with a share of exact exchange that follows the sheet's calculated screening, from 7% at short range to 100% at long range. Spin–orbit coupling is only in the values that name it, which are single points with any moment along the normal. Each listed charge's lowest state in the main cell was tested by our DFT code's search for lower electronic states. A charged cell is corrected to a lone defect by our own form of the dielectric-slab correction (after Komsa and others, Phys. Rev. X 4, 031044), with r²SCAN+rVV10's static polarisabilities and the far atoms' potentials.", "lab_check_and_known_error": "This kind missed its lab check for levels, sites and ionisation energies, and passed it for the type of doping. The levels were measured by tunnelling in Mo and W dichalcogenides on substrates, while these sheets are free, and are themselves uncertain by 0.1 to 0.35 eV. With spin–orbit shifts added, HSE06's one-electron levels missed 21 measured depths by 0.30 eV on average (14% of the gap, against a mark of 10%), mostly by being shallower, and ordered 87% of clearly different pairs rightly. Its charge transition levels missed 12 by 0.29 eV (15%), the screened hybrid's by 0.27 (14%), and both ordered only 55% rightly. HSE06 had the measured type of doping in 24 of 26 cases, and the site, shape or spin in 10 of 14, some of them measured on thicker crystals, and two hosts' ionisation energies missed by 3% on average. Before doubtful measurements were set aside those were 25 of 29, 10 of 15 and, for three hosts, 6%. No formation energy was checked against a measurement. In r²SCAN+rVV10, and mostly in Mo and W dichalcogenides, a cell about twice as large moved formation energies and levels by 0.02 eV on average (under 1% of the mean energy or gap), though a shallow carrier's can move by 0.2. In that functional VASP repeated 49 formation energies to 0.02 eV on average (0.7% of their mean size), and 99 levels to under 0.01 eV (0.3% of the gap). In 59 cases from across this kind, a search with three times the starts found an HSE06 state that was over 0.1 eV lower (4% of a typical gap) at 10 of 195 charges, by up to 0.85 eV, though at none in a Mo or W dichalcogenide.", "definitions": "A defect counts as named while its guests stay near their sites and no other atom leaves its own by most of a bond. Other defects of the same atoms, such as swaps, weren't searched in full. Charge transition levels are thermodynamic, between the lowest shapes and spins found at each charge, and include the weakly screened energy of charging a sheet in vacuum. Of the band gaps, only the screened hybrid's and G₀W₀'s have that energy too, so a level just beyond another method's edge (a negative depth) can be inside a free sheet's gap. The screened hybrid's depths can be a few tenths of an eV too large, as its gap is mostly wider than G₀W₀'s and lacks spin–orbit coupling. A substrate or a dielectric would narrow the gap, and make donors and acceptors shallower. A carrier spreads over the cell if its mean weight on the outer half of the atoms is over 60% of that on all. A charge that is only such a carrier isn't counted, and a method that doesn't hold a charge has no value for its levels. A defect that is positive at mid-gap acts as a donor, and one that is negative as an acceptor, while a neutral one may still be a deep trap. There two charges are given where a level lies within 0.1 eV, and a neutral defect's spread carrier counts as given up. The screening length is 2π times the in-plane polarisability. One-electron levels are Kohn–Sham eigenvalues above that method's valence band, aligned by the far atoms with no charge correction. They're among the ten bands on either side of the last filled one, less those that spread over the cell. Without spin or spin–orbit coupling each holds two electrons. HSE06's solid reservoirs have r²SCAN+rVV10's cells, which are scaled to its own minimum unless they hold layers, chains or molecules. In a limit that is rich in one of the host's elements, the monolayer sets the other's, and no further compound is considered. A method in which the monolayer is unstable against its elements has no such limits. Heights count from the bent sheet, and nearest atoms are in Å from the defect's middle, with z along the normal. Moments are Hirshfeld's. A small v is a vacancy.", "notes": ["In HSE06 and the screened hybrid the charge +1 is stable over less than 0.15 eV, which is within the method's error.", "In the screened hybrid the charge -2 is stable over less than 0.15 eV, which is within the method's error."], "host_values": {"lattice_constants_Å": {"HSE06": [3.792], "r²SCAN+rVV10": [3.793], "rev-vdW-DF2": [3.777]}, "bonds_in_HSE06_Å": {"Zr–Se": [2.69]}, "band_gap_eV": {"HSE06": 1.21, "screened hybrid": 1.82, "r²SCAN+rVV10": 0.84, "rev-vdW-DF2": 0.46, "r²SCAN+rVV10 with spin–orbit coupling": 0.69, "G₀W₀ from r²SCAN, on HSE06's structure": 1.74}, "valence_band_from_the_vacuum_eV": {"HSE06": -6.18, "screened hybrid": -6.5, "r²SCAN+rVV10": -5.99, "rev-vdW-DF2": -5.76, "r²SCAN+rVV10 with spin–orbit coupling": -5.83}, "static_screening_length_in_r²SCAN+rVV10_Å": 169.1, "carriers_trapped_by_the_perfect_sheet": {"about": "In the same cells and methods, the sheet with no defect was searched for a pair of holes or of electrons that traps itself, from joined atoms and broken bonds, and in HSE06 for a single carrier, from a few distortions. A positive depth means that they are lower trapped than in the band, and a negative one that the state is metastable. No barrier to trapping was calculated, and none of this was checked against a measurement.", "states": [{"carriers": "two holes", "structure_in_HSE06": "Of the host's atoms, these have drawn together: Se–Se from 3.79 to 2.39 Å. Of the host's atoms, these have drawn apart: Se–Zr from 2.69 to 3.69 Å (×2). The sheet bends by 0.3 Å across the cell.", "transition": "(+2/0)", "above_the_valence_band_eV": {"HSE06": -0.48, "screened hybrid": -0.25, "r²SCAN+rVV10": -0.73}}]}, "formation_energy_eV_per_formula_unit": {"HSE06": -4.71, "r²SCAN+rVV10": -4.49, "rev-vdW-DF2": -3.9}}, "formation_energy_when_neutral_eV": {"caution": "Some of these results are doubtful; see the notes after them.", "from bcc Mo": {"HSE06": 2.43, "r²SCAN+rVV10": 2.62, "rev-vdW-DF2": 2.32}, "notes_on_the_results": {"caution": ["The defect overlaps its images, so this value depends on the cell's size. In r²SCAN+rVV10 it moves by +0.16 eV from Γ to the zone's boundary."]}}, "energy_released_as_the_free_neutral_atom_joins_the_sheet_eV": {"HSE06": 2.84, "r²SCAN+rVV10": 3.37, "rev-vdW-DF2": 4.44}, "charge_with_the_Fermi_level_at_mid_gap": {"HSE06": "0", "screened hybrid": "0", "r²SCAN+rVV10": "0", "rev-vdW-DF2": "0"}, "charges_stable_within_the_gap": {"HSE06": [2, 1, 0], "screened hybrid": [2, 1, 0, -1, -2]}, "charge_transition_levels": [{"transition": "(+2/+1)", "caution": "Some of these results are doubtful; see the notes after them.", "from_the_vacuum_eV": {"HSE06": -5.8, "screened hybrid": -5.82, "r²SCAN+rVV10": -5.78, "rev-vdW-DF2": -5.73, "r²SCAN+rVV10 with spin–orbit coupling": -5.76}, "above_the_valence_band_eV": {"HSE06": 0.38, "screened hybrid": 0.67, "r²SCAN+rVV10": 0.21, "rev-vdW-DF2": 0.03, "r²SCAN+rVV10 with spin–orbit coupling": 0.07}, "below_the_conduction_band_eV": {"HSE06": 0.83, "screened hybrid": 1.15, "r²SCAN+rVV10": 0.63, "rev-vdW-DF2": 0.43, "r²SCAN+rVV10 with spin–orbit coupling": 0.62}, "notes_on_the_results": {"caution": ["In rev-vdW-DF2 a carrier spreads over the cell, unlike in HSE06."]}}, {"transition": "(+1/0)", "caution": "Some of these results are doubtful; see the notes after them.", "from_the_vacuum_eV": {"HSE06": -5.69, "screened hybrid": -5.77, "r²SCAN+rVV10": -5.77, "rev-vdW-DF2": -5.91, "r²SCAN+rVV10 with spin–orbit coupling": -5.77}, "above_the_valence_band_eV": {"HSE06": 0.49, "screened hybrid": 0.73, "r²SCAN+rVV10": 0.22, "rev-vdW-DF2": -0.15, "r²SCAN+rVV10 with spin–orbit coupling": 0.07}, "below_the_conduction_band_eV": {"HSE06": 0.71, "screened hybrid": 1.09, "r²SCAN+rVV10": 0.62, "rev-vdW-DF2": 0.61, "r²SCAN+rVV10 with spin–orbit coupling": 0.62}, "notes_on_the_results": {"caution": ["In rev-vdW-DF2 a carrier spreads over the cell, unlike in HSE06."]}}, {"transition": "(0/-1)", "from_the_vacuum_eV": {"HSE06": -4.92, "screened hybrid": -4.97}, "above_the_valence_band_eV": {"HSE06": 1.26, "screened hybrid": 1.53}, "below_the_conduction_band_eV": {"HSE06": -0.05, "screened hybrid": 0.29}}, {"transition": "(-1/-2)", "from_the_vacuum_eV": {"HSE06": -4.68, "screened hybrid": -4.73}, "above_the_valence_band_eV": {"HSE06": 1.5, "screened hybrid": 1.77}, "below_the_conduction_band_eV": {"HSE06": -0.29, "screened hybrid": 0.05}}], "agreement_of_the_methods": "HSE06, r²SCAN+rVV10 and rev-vdW-DF2 agree on the sign of the formation energy from the elements, and span 0.30 eV, or 11% of the largest. HSE06, screened hybrid, r²SCAN+rVV10 and rev-vdW-DF2 agree on its charge at mid-gap. From the vacuum, the 4 functionals' (+2/+1) levels span 0.09 eV, or 7% of HSE06's gap. From the vacuum, the 4 functionals' (+1/0) levels span 0.22 eV, or 18% of HSE06's gap. From the vacuum, the 2 functionals' (0/-1) levels span 0.05 eV, or 4% of HSE06's gap. From the vacuum, the 2 functionals' (-1/-2) levels span 0.05 eV, or 4% of HSE06's gap.", "states": [{"charge": 2, "method": "HSE06", "net_spin_μB": 0, "structure": "One Mo lies 1.56 Å from the sheet's middle plane, in line with a site of Se on the sheet's far side along the normal, with 4 Se at 2.41 (×3) and 2.64 Å and 3 Zr at 2.90 Å. The sheet bends by 0.2 Å across the cell.", "Bader_charges_e": ["Mo +0.71"], "one_electron_levels_in_the_gap_eV": {"HSE06": ["0.08 (×2): filled, 68% on Se, 20% on Mo, 11% on Zr"], "r²SCAN+rVV10 with spin–orbit coupling": ["0.07 (×2): filled"]}, "charge_correction_eV": 1.72, "nearest_atoms": ["Mo 0.00 0.00 1.72", "Se 2.09 1.21 1.82", "Se 0.00 -2.41 1.82", "Se -2.09 1.21 1.83", "Se -0.01 0.00 -0.91", "Zr 0.00 2.43 0.14", "Zr -2.11 -1.21 0.15", "Zr 2.10 -1.22 0.13"], "next_states_found": [{"higher_by_eV": {"HSE06": 0.13}, "net_spin_μB": 2, "structure": "One Mo lies 1.49 Å from the sheet's middle plane, in line with a site of Se on the sheet's far side along the normal, with 4 Se at 2.34, 2.47 (×2) and 2.58 Å and 3 Zr at 2.88 (×2) and 3.10 Å. Of the host's atoms, these have drawn apart: Se–Zr from 2.69 to 3.28 Å (×2). The sheet bends by 0.2 Å across the cell."}, {"higher_by_eV": {"HSE06": 0.27}, "net_spin_μB": 4, "structure": "One Mo lies 0.02 Å beyond the sheet's outer plane of atoms, in line with a site of Se on the sheet's far side along the normal, with 4 Se at 2.44 (×3) and 2.54 Å and 3 Zr at 2.99 Å. The sheet bends by 0.3 Å across the cell."}]}, {"charge": 1, "method": "HSE06", "net_spin_μB": 1, "structure": "One Mo lies 1.54 Å from the sheet's middle plane, in line with a site of Se on the sheet's far side along the normal, with 4 Se at 2.38, 2.48 (×2) and 2.62 Å and 3 Zr at 2.85 (×2) and 2.93 Å. The sheet bends by 0.2 Å across the cell.", "largest_moments_μB": ["Mo 0.84"], "Bader_charges_e": ["Mo +0.62"], "one_electron_levels_in_the_gap_eV": {"HSE06": ["0.36: up, filled, 54% on Se, 25% on Zr, 21% on Mo", "0.13: down, filled, 65% on Se, 20% on Mo, 15% on Zr", "0.31: down, filled, 62% on Se, 23% on Zr, 15% on Mo"], "r²SCAN+rVV10 with spin–orbit coupling": ["0.19: filled", "0.27: filled"]}, "charge_correction_eV": 0.46, "nearest_atoms": ["Mo 0.00 0.00 1.74", "Se -2.05 1.18 1.94", "Se 2.22 1.11 1.79", "Se 0.15 -2.48 1.79", "Se 0.10 -0.06 -0.87", "Zr -1.94 -1.38 0.19", "Zr 0.23 2.37 0.18", "Zr 2.20 -1.27 0.29"], "next_states_found": [{"higher_by_eV": {"HSE06": 0.16}, "net_spin_μB": 1, "structure": "One Mo lies 0.68 Å beyond the sheet's outer plane of atoms, in line with a site of Se on the sheet's far side along the normal, with 3 Se at 2.42 Å and 3 Zr at 2.91 (×2) and 3.34 Å."}, {"higher_by_eV": {"HSE06": 0.21}, "net_spin_μB": 3, "structure": "One Mo lies 0.03 Å beyond the sheet's outer plane of atoms, in line with a site of Se on the sheet's far side along the normal, with 4 Se at 2.45 (×3) and 2.58 Å and 3 Zr at 2.84 and 2.98 (×2) Å. The sheet bends by 0.3 Å across the cell."}]}, {"charge": 0, "method": "HSE06", "net_spin_μB": 0, "structure": "One Mo lies 0.62 Å beyond the sheet's outer plane of atoms, in line with a site of Se on the sheet's far side along the normal, with 3 Se at 2.44 Å and 3 Zr at 2.91 Å.", "Bader_charges_e": ["Mo +0.46"], "one_electron_levels_in_the_gap_eV": {"HSE06": [], "r²SCAN+rVV10 with spin–orbit coupling": []}, "nearest_atoms": ["Mo 0.00 0.00 2.27", "Se 2.07 1.20 1.77", "Se 0.00 -2.39 1.77", "Se -2.07 1.19 1.77", "Zr 1.77 -1.02 0.21", "Zr 0.00 2.05 0.21", "Zr -1.78 -1.02 0.21", "Se 0.00 0.00 -1.55"], "next_states_found": [{"higher_by_eV": {"HSE06": 0.22}, "net_spin_μB": 2, "structure": "One Mo lies 0.05 Å beyond the sheet's outer plane of atoms, in line with a site of Se on the sheet's far side along the normal, with 4 Se at 2.46 (×3) and 2.62 Å and 3 Zr at 2.86 Å. The sheet bends by 0.3 Å across the cell."}, {"higher_by_eV": {"HSE06": 0.51}, "net_spin_μB": 2, "structure": "One Mo lies 0.72 Å beyond the sheet's outer plane of atoms, in line with a site of Se on the sheet's far side along the normal, with 3 Se at 2.45 Å and 3 Zr at 2.95 (×2) and 3.33 Å."}]}, {"charge": -1, "method": "HSE06", "net_spin_μB": 1, "structure": "One Mo lies 0.63 Å beyond the sheet's outer plane of atoms, in line with a site of Se on the sheet's far side along the normal, with 3 Se at 2.45 Å and 3 Zr at 2.92 (×2) and 2.94 Å.", "largest_moments_μB": ["Mo 1.03", "Zr -0.06", "Zr -0.06"], "Bader_charges_e": ["Mo +0.39"], "one_electron_levels_in_the_gap_eV": {"HSE06": ["0.62: up, filled, 41% on Mo, 36% on Se, 23% on Zr", "0.11: down, filled, 54% on Se, 26% on Zr, 21% on Mo", "0.15: down, filled, 45% on Se, 30% on Zr, 24% on Mo"]}, "charge_correction_eV": 0.34, "nearest_atoms": ["Mo 0.00 0.00 2.30", "Se 2.06 1.19 1.76", "Se 0.00 -2.39 1.76", "Se -2.07 1.20 1.76", "Zr 1.79 -1.03 0.22", "Zr 0.00 2.06 0.22", "Zr -1.77 -1.02 0.18", "Se 0.01 0.01 -1.55"]}, {"charge": -2, "method": "HSE06", "net_spin_μB": 2, "structure": "One Mo lies 0.69 Å beyond the sheet's outer plane of atoms, in line with a site of Se on the sheet's far side along the normal, with 3 Se at 2.45 Å and 3 Zr at 2.99 Å. The sheet bends by 0.2 Å across the cell.", "largest_moments_μB": ["Mo 1.99", "Zr -0.08", "Zr -0.08", "Zr -0.08", "Se 0.07", "Se 0.07", "Se 0.07"], "Bader_charges_e": ["Mo +0.36"], "one_electron_levels_in_the_gap_eV": {"HSE06": ["0.64 (×2): up, filled, 42% on Mo, 33% on Se, 25% on Zr", "0.23: down, filled, 42% on Zr, 33% on Se, 25% on Mo", "0.40 (×2): down, filled, 44% on Zr, 32% on Se, 24% on Mo"], "r²SCAN+rVV10 with spin–orbit coupling": ["0.13 (×2): filled", "0.57 (×2): filled"]}, "charge_correction_eV": 1.53, "nearest_atoms": ["Mo 0.00 0.00 2.36", "Se 2.06 1.19 1.77", "Se -2.06 1.19 1.77", "Se 0.00 -2.38 1.77", "Zr 0.00 2.07 0.20", "Zr -1.79 -1.04 0.20", "Zr 1.79 -1.04 0.20", "Se 0.00 0.00 -1.53"]}], "lowest_neutral_shapes_of_the_search": [{"method": "r²SCAN+rVV10, roughly, in the small cell", "above_the_lowest_eV": 0.0, "net_spin_μB": 0, "structure": "One Mo lies 0.59 Å beyond the sheet's outer plane of atoms, in line with a site of Se on the sheet's far side along the normal, with 3 Se at 2.44 Å and 3 Zr at 2.90 Å."}, {"method": "r²SCAN+rVV10, roughly, in the small cell", "above_the_lowest_eV": 0.23, "net_spin_μB": 2, "structure": "One Mo lies 1.53 Å from the sheet's middle plane, in line with a site of Se on the sheet's far side along the normal, with 4 Se at 2.45 (×3) and 2.63 Å and 3 Zr at 2.85 Å."}, {"method": "r²SCAN+rVV10, roughly, in the small cell", "above_the_lowest_eV": 0.5, "net_spin_μB": 2, "structure": "One Mo lies 0.48 Å beyond the sheet's outer plane of atoms, in line with a site of Se on the sheet's far side along the normal, with 3 Se at 2.44 Å and 3 Zr at 2.96 (×2) and 3.00 Å."}, {"method": "r²SCAN+rVV10, roughly, in the small cell", "above_the_lowest_eV": 0.53, "net_spin_μB": 0, "structure": "One Mo lies 1.44 Å from the sheet's middle plane, in line with a site of Se on the sheet's far side along the normal, with 4 Se at 2.37, 2.49 (×2) and 2.64 Å and 3 Zr at 2.78, 2.81 and 2.86 Å. Of the host's atoms, these have drawn apart: Se–Zr from 2.69 to 3.15 Å and Se–Zr from 2.69 to 3.23 Å."}], "run_times": ["r²SCAN+rVV10 single point in our DFT code (36 atoms): 15 s on 4 vCPUs (AMD EPYC).", "r²SCAN+rVV10 rough relaxations of the search, up to eight in turn, in our DFT code, 21 runs (37 atoms): 59 to 2,154 s each on 4 vCPUs (AMD EPYC 9755).", "relaxations with a learned potential, and not DFT (37 atoms): 5 s on one shared H100.", "r²SCAN+rVV10 single point in our DFT code, 6 runs (108 to 109 atoms): 42 to 242 s each on 16 vCPUs (AMD EPYC, AMD EPYC 9755).", "r²SCAN+rVV10 relaxation in our DFT code, 15 runs (109 atoms): 187 to 1,045 s each on 16 vCPUs (AMD EPYC 9755, Intel Xeon 6975P-C).", "HSE06 single point in our DFT code (108 atoms): 16 s on one H200.", "HSE06 relaxation in our DFT code, 21 runs (109 atoms): 14 to 39 s each on one H100.", "HSE06 search for a lower electronic state in our DFT code, 5 runs (109 atoms): 42 to 104 s each on one H100.", "r²SCAN+rVV10 search for a lower electronic state in our DFT code, 5 runs (109 atoms): 462 to 1,418 s each on 16 vCPUs (AMD EPYC 9755).", "screened hybrid single point in our DFT code (108 atoms): 32 s on one H200.", "screened hybrid single point with a search for a lower electronic state in our DFT code, 5 runs (109 atoms): 61 to 248 s each on one H100.", "rev-vdW-DF2 single point in our DFT code (108 atoms): 57 s on 16 vCPUs (AMD EPYC).", "rev-vdW-DF2 relaxation with a search for a lower electronic state in our DFT code, 5 runs (109 atoms): 165 to 607 s each on 16 vCPUs (AMD EPYC 9755).", "r²SCAN+rVV10 spin–orbit single point in our DFT code (108 atoms): 15 s on one H200.", "r²SCAN+rVV10 spin–orbit single point with a search for a lower electronic state in our DFT code, 4 runs (109 atoms): 22 to 53 s each on one H100."]}